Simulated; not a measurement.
{"title": "On fluorinated monoclinic ZrO₂(-111), with 18.0 F per nm², one Zr atom takes 2 THF", "sort": "ligand addition", "process": "A model of a step in thermal atomic layer etching. Materials and reagents are varied systematically, so this pair needn't be a known or workable etch.", "surface": "fluorinated monoclinic ZrO₂(-111), with 18.0 F per nm². The reacting atom is one of the top Zr atoms, chosen for its bonds to F. As prepared it has 5 F and 3 O as neighbours, of which 1 F is terminal. But the starting surface here is a rebuilt form that a search found, 0.85 eV below the prepared one in r²SCAN+rVV10, in which the Zr atom has already come out onto the surface, 6.4 Å from its site, and has 6 F as neighbours. An O and an F have also traded sites 8 Å from that atom, which gives 0.2 eV of that gain.", "notation": "Each energy is that of its equation's right side less the left, so it's negative where energy is released. What isn't in square brackets is a gas. THF is tetrahydrofuran.", "series": [{"series": "On fluorides and fluorinated surfaces, a metal atom takes 2 THF", "what_changes": "the surface", "here": "fluorinated monoclinic ZrO₂(-111), with 18.0 F per nm²"}, {"series": "On fluorinated monoclinic ZrO₂(-111), with 18.0 F per nm², one Zr atom takes 2 of a neutral base", "what_changes": "the ligand", "here": "THF"}, {"series": "On fluorinated monoclinic ZrO₂(-111), with 18.0 F per nm², one Zr atom takes one THF after another", "what_changes": "their number", "here": 2}], "method": {"slab": "The slab was cut from the bulk crystal, with 3 trilayers, of which the lowest is held. Some of the top layer's O were each exchanged for two F, at places that were sought with the learned potential PET-MAD and ranked in r²SCAN+rVV10. That layer is an oxyfluoride, with about a quarter of the F below the surface. Its back has the same ending, which is held too. For this record DFT relaxed all but the 48 held atoms of the slab's 132 (Zr₃₆O₄₈F₄₈), in a periodic cell of 11.97 by 12.18 Å at 114° (1.33 nm²) that is 30 Å high.", "dft": "Plane-wave PAW DFT in our DFT code, with a cutoff of 570 eV (around which the plane waves fade out), the Γ point alone, Gaussian smearing of 0.02 eV and a dipole correction. Each gas is one molecule in a box, at the same cutoff. Structures were converged on r²SCAN+rVV10's own forces, to 0.03 eV/Å unless a doubt says otherwise, by our optimiser, in which a learned potential only chooses the next point. Each energy is then a single point with a search for lower electronic states, magnetic ones included. The values in HSE06-D3(BJ), rev-vdW-DF2, RPBE and ωB97M-V are such single points on r²SCAN+rVV10's structures, and not those methods' own minima or saddles. RPBE has no dispersion term, so can put a state that dispersion binds, as it does a large adsorbed molecule, far too high.", "search": "Each changed surface was searched with the potential PET-MAD-S 1.6, learned from r²SCAN without spin, with D3(BJ) added, in 528 to 768 relaxations from random starts, short hot dynamics, ligands placed anew and hops of anions. Only forms in which every ligand is whole and bonded to the reacting atom, and no other metal atom has moved by over 1.6 Å, were counted. Those counts include a deeper search, from new starts and with more moves of anions, for the starting surface, the surface with 1 THF on its Zr atom, the surface with 2 THF on its Zr atom and the surface without its Zr atom and 4 F. The prepared surface stays the start unless DFT puts another form over 0.1 eV lower. For the surface with 2 THF on its Zr atom, DFT also relaxed a form that was found from another start, or on the matching slab of Hf. A further search began from a form of the state before that DFT had relaxed. The vacancy was also searched without the limit on moves, which found nothing over 0.1 eV below the given form. More starts were then made from these states' forms and their relatives' (with other ligands, or more or fewer, on this slab or a like one), and most were first relaxed and ranked with a second learned potential. Such a start led DFT to the given form of [the starting surface], [the surface with 1 THF on its Zr atom] and [the surface without its Zr atom and 4 F]. This record's counts and times leave out that ranking, and the starts that weren't kept. Molecules' shapes and spins were searched with the learned potential OrbMol-v2. DFT relaxed the lowest one or few of each, and its own lowest is given. A lower form may exist."}, "known_errors": ["This sort of step hasn't been checked against measurements on surfaces.", "A search with twice the effort and another seed led DFT to a form of one of the changed surfaces over 0.1 eV lower in 11 of 46 repeated cases (by up to 1.33 eV). Those repeats were made without any deeper search. On halides, slabs with 1.5 to 2.1 times the atoms changed 12 cases' energies by 0.076 eV on average (2.1% of their mean size), and by at most 0.22. VASP, on the same structures and where it found the same total moments, changed 26 cases' energies by 0.035 eV on average (1.3% of their mean size), and by at most 0.18. A finer k-mesh changed 24 cases' energies by 0.007 eV on average (0.2% of their mean size), and by at most 0.08.", "With two or more ligands on the atom, one search alone can miss a far lower form. ", "Molecules and crystals passed our check of the changes between like cases, against measured or tabulated enthalpies, which include the vibrations that these energies lack. r²SCAN+rVV10's mean errors, with their shares of the enthalpies' mean size, were 0.17 eV (5%) for 19 sublimations of halides, 0.10 eV (9%) for 13 gaseous dimers and adducts, 0.31 eV (33%) for 9 gas reactions that each exchange two to four F for Cl (half of it from InF₃ alone) and 0.33 eV (35%) for 4 reactions that form gaseous acetylacetonates. In the first two groups its values mostly lie above the enthalpies. On r²SCAN+rVV10's structures the four shares were 4, 8, 50 and 52% in HSE06-D3(BJ); 11, 10, 39 and 46% in rev-vdW-DF2; 43, 42, 41 and 53% in RPBE; 4, 5, 35 and 24% in ωB97M-V.", "Energies are electronic ones, extrapolated to no smearing, with no zero-point, thermal or entropy terms and no spin–orbit coupling. They hold for this slab and coverage, and the slab's size wasn't varied for this case.", "These are differences between minima. No barrier was calculated, nor any decomposition of the ligands, and each gas is the one written molecule, though some would condense or form larger ones."], "values": [{"quantity": "energy to take up the last ligand", "definition": "[the surface with 1 THF on its Zr atom] + THF → [the surface with 2 THF on its Zr atom]", "eV": {"r²SCAN+rVV10": -1.29, "HSE06-D3(BJ)": -1.19, "rev-vdW-DF2": -1.07, "RPBE": -0.07, "ωB97M-V": -1.31}, "agreement": "The 4 methods with dispersion agree on the sign, and span 0.24 eV, or 19% of r²SCAN+rVV10's value. RPBE, without dispersion, has the same sign as r²SCAN+rVV10."}, {"quantity": "energy for the atom to leave with its ligands", "definition": "[the surface with 2 THF on its Zr atom] → [the surface without its Zr atom and 4 F] + ZrF₄(THF)₂", "eV": {"r²SCAN+rVV10": 3.82, "HSE06-D3(BJ)": 3.73, "rev-vdW-DF2": 3.03, "RPBE": 0.24, "ωB97M-V": 3.99}, "agreement": "The 4 methods with dispersion agree on the sign, and span 0.96 eV, or 25% of r²SCAN+rVV10's value. RPBE, without dispersion, has the same sign as r²SCAN+rVV10."}, {"quantity": "energy for the atom to leave as its plain halide", "definition": "[the starting surface] → [the surface without its Zr atom and 4 F] + ZrF₄", "eV": {"r²SCAN+rVV10": 2.66, "HSE06-D3(BJ)": 2.46, "rev-vdW-DF2": 2.09, "RPBE": 0.89, "ωB97M-V": 2.71}, "agreement": "The 4 methods with dispersion agree on the sign, and span 0.62 eV, or 23% of r²SCAN+rVV10's value. RPBE, without dispersion, has the same sign as r²SCAN+rVV10."}, {"quantity": "energy of the whole removal from this site", "definition": "[the starting surface] + 2 THF → [the surface without its Zr atom and 4 F] + ZrF₄(THF)₂", "eV": {"r²SCAN+rVV10": 0.69, "HSE06-D3(BJ)": 0.75, "rev-vdW-DF2": 0.44, "RPBE": 0.13, "ωB97M-V": 0.73}, "agreement": "The 4 methods with dispersion agree on the sign, and span 0.31 eV, or 45% of r²SCAN+rVV10's value. RPBE, without dispersion, has the same sign as r²SCAN+rVV10."}], "notes": ["With 1 THF, 1 of the surface's own O has changed site. That state's energy includes this, on which the methods can differ much.", "With 2 THF, 1 of the surface's own O has changed site. That state's energy includes this, on which the methods can differ much."], "states": {"about": "All of these are r²SCAN+rVV10's, unless a key names another method. An atom's number is its place in the cell, and a bonded neighbour is any atom within about 1.3 times the sum of the covalent radii. A slab's gap and edges are those of the whole thin slab at its k-points, surface states and underside included, so they aren't the material's own. Where a molecule has no bound empty level, its LUMO is a state of its box. The dipole is the whole cell's, and is positive where its positive end is on top. Numbers differ from state to state. Positions are those of the reacting atom, its ligands and their bonded neighbours, or of the atoms around a vacancy, with the vacuum along +z.", "each": [{"state": "the starting surface", "formula": "Zr₃₆O₄₈F₄₈", "other_starts_relaxed_by_dft_lie_higher_by_eV": [0.19, 0.33, 0.33, 0.37, 0.37, 0.43, 0.43, 0.85], "bonded_neighbours_Å": {"Zr112": "F128 1.89, F131 1.89, F95 1.90, F124 2.22, F130 2.22, F127 2.24"}, "bonds_that_tie_it_to_the_surface_Å": {"Zr112": [2.22, 2.22, 2.24]}, "bader_charges_e": {"Zr112": 2.82}, "gap_eV": {"r²SCAN+rVV10": 4.6, "HSE06-D3(BJ)": 5.74}, "band_edges_from_the_vacuum_eV": {"r²SCAN+rVV10": {"highest_filled": -9.79, "lowest_empty": -5.18}, "HSE06-D3(BJ)": {"highest_filled": -10.65, "lowest_empty": -4.91}}, "dipole_e_Å": -0.2, "positions_Å": "F95 0.27 -3.77 18.82; Zr112 -0.48 -2.16 18.16; F124 -1.20 -0.70 16.65; F127 0.88 -2.41 16.40; F128 -1.99 -1.82 19.26; F130 -1.85 -3.40 16.92; F131 0.73 -0.84 18.77"}, {"state": "the surface with 1 THF on its Zr atom", "formula": "Zr₃₆C₄H₈O₄₉F₄₈", "other_starts_relaxed_by_dft_lie_higher_by_eV": [0.44, 0.51, 0.52, 1.13, 1.2, 1.53, 1.53, 1.61, 1.63], "bonded_neighbours_Å": {"Zr112": "F131 1.90, F95 1.90, F130 2.07, F127 2.15, F124 2.15, O133 2.15"}, "bonds_that_tie_it_to_the_surface_Å": {"Zr112": [2.07, 2.15, 2.15]}, "ligands'_bonds_to_metal_atoms_Å": ["THF: O133–Zr112 2.15"], "rise_from_its_starting_place_Å": -0.12, "bader_charges_e": {"Zr112": 2.84, "O133": -1.12, "sum over the ligands": 0.16}, "gap_eV": {"r²SCAN+rVV10": 4.44, "HSE06-D3(BJ)": 5.6}, "dipole_e_Å": 1.01}, {"state": "the surface with 2 THF on its Zr atom", "formula": "Zr₃₆C₈H₁₆O₅₀F₄₈", "other_starts_relaxed_by_dft_lie_higher_by_eV": [0.15, 0.18, 0.4, 0.42, 0.46, 1.42, 1.52, 1.56, 1.63], "bonded_neighbours_Å": {"Zr112": "F121 1.91, F115 1.92, F122 2.15, F130 2.15, F100 2.21, O146 2.22, O133 2.26"}, "bonds_that_tie_it_to_the_surface_Å": {"Zr112": [2.15, 2.15, 2.21]}, "ligands'_bonds_to_metal_atoms_Å": ["THF: O133–Zr112 2.26", "THF: O146–Zr112 2.22"], "rise_from_its_starting_place_Å": -0.07, "bader_charges_e": {"Zr112": 2.84, "O133": -1.11, "O146": -1.11, "sum over the ligands": 0.24}, "gap_eV": {"r²SCAN+rVV10": 3.95, "HSE06-D3(BJ)": 5.11}, "band_edges_from_the_vacuum_eV": {"r²SCAN+rVV10": {"highest_filled": -7.18, "lowest_empty": -3.23}, "HSE06-D3(BJ)": {"highest_filled": -8.06, "lowest_empty": -2.95}}, "dipole_e_Å": 1.26, "positions_Å": "F100 -1.09 -0.73 16.60; Zr112 -0.30 -2.16 18.09; F115 1.34 -2.50 19.03; F121 -1.69 -1.81 19.35; F122 0.94 -2.52 16.37; F130 -1.75 -3.20 16.88; O133 -0.40 -4.32 18.72; C134 -1.60 -5.14 18.87; C135 -1.11 -6.43 19.49; C136 0.24 -6.60 18.79; C137 0.79 -5.19 18.79; H138 -2.31 -4.56 19.46; H139 -2.02 -5.34 17.88; H140 -0.98 -6.31 20.57; H141 -1.79 -7.25 19.28; H142 0.91 -7.29 19.30; H143 0.08 -6.96 17.77; H144 1.31 -4.93 19.71; H145 1.43 -4.95 17.94; O146 0.47 -0.13 18.59; C147 -0.34 1.09 18.62; C148 0.54 2.14 19.28; C149 1.95 1.67 18.90; C150 1.85 0.17 19.04; H151 -0.57 1.36 17.59; H152 -1.25 0.86 19.17; H153 0.32 3.13 18.90; H154 0.41 2.13 20.36; H155 2.19 1.94 17.88; H156 2.72 2.08 19.56; H157 2.53 -0.39 18.41; H158 1.92 -0.17 20.08"}, {"state": "THF", "formula": "C₄H₈O", "bader_charges_e": {"O1": -1.09}}, {"state": "the surface without its Zr atom and 4 F", "formula": "Zr₃₅O₄₈F₄₄", "other_starts_relaxed_by_dft_lie_higher_by_eV": [0.06, 0.09, 0.1, 0.12, 0.15, 1.17, 1.21, 1.3, 1.33, 1.37], "bonded_neighbours_Å": {"F123": "Zr105 1.89", "F126": "Zr111 1.89", "F121": "Zr102 1.89", "Zr105": "F123 1.89, F99 2.23, O92 2.12, O109 2.15, O89 2.19, O86 2.23, O79 2.25", "F124": "Zr106 1.90", "Zr112": "F127 1.88, F117 2.12, F100 2.24, F114 2.41, O85 2.06, O109 2.15, O89 2.16", "Zr106": "F124 1.90, F119 2.19, O88 2.11, O108 2.13, O85 2.16, O91 2.25, O80 2.30"}, "gap_eV": {"r²SCAN+rVV10": 4.55, "HSE06-D3(BJ)": 5.69}, "dipole_e_Å": 0.01, "positions_Å": "Zr105 8.45 9.46 14.56; Zr106 14.61 13.20 14.60; Zr112 11.37 10.92 15.24; F121 5.50 10.90 16.69; F123 8.24 9.57 16.44; F124 14.81 12.93 16.47; F126 4.81 7.33 17.01"}, {"state": "ZrF₄(THF)₂", "formula": "ZrC₈H₁₆O₂F₄", "other_starts_relaxed_by_dft_lie_higher_by_eV": [0.01], "bonded_neighbours_Å": {"Zr1": "F5 1.93, F3 1.93, F4 1.95, F2 1.95, O6 2.33, O19 2.33"}, "bader_charges_e": {"Zr1": 2.8, "F2": -0.74, "F3": -0.72, "F4": -0.74, "F5": -0.72, "O6": -1.12, "O19": -1.12}, "homo_lumo_gap_eV": {"r²SCAN+rVV10": 6.28, "HSE06-D3(BJ)": 7.26}, "positions_Å": "Zr1 7.87 10.56 9.27; F2 8.39 9.53 7.69; F3 6.52 9.44 10.05; F4 8.57 11.48 10.84; F5 6.73 11.92 8.51; O6 9.58 11.86 8.36; C7 9.97 11.79 6.96; C8 10.84 13.00 6.74; C9 10.16 14.04 7.63; C10 9.79 13.22 8.86; H11 10.46 10.83 6.81; H12 9.06 11.82 6.35; H13 11.86 12.81 7.09; H14 10.89 13.30 5.69; H15 9.26 14.41 7.15; H16 10.79 14.88 7.89; H17 8.87 13.54 9.35; H18 10.60 13.17 9.59; O19 9.32 8.97 10.16; C20 9.60 7.70 9.51; C21 10.24 6.85 10.58; C22 9.48 7.29 11.83; C23 9.37 8.79 11.61; H24 8.66 7.28 9.16; H25 10.23 7.91 8.65; H26 10.15 5.78 10.37; H27 11.31 7.09 10.67; H28 9.99 7.05 12.76; H29 8.49 6.84 11.85; H30 10.24 9.34 11.98; H31 8.47 9.23 12.03"}, {"state": "ZrF₄", "formula": "ZrF₄", "bonded_neighbours_Å": {"Zr1": "F5 1.90, F3 1.90, F2 1.90, F4 1.90"}, "bader_charges_e": {"Zr1": 2.75, "F5": -0.69}}]}, "run_times": ["r²SCAN+rVV10 relaxation in our DFT code, with the learned potential PET-MAD choosing the steps, 50 runs (127 to 158 atoms): 41 to 651 s each on 16 vCPUs (AMD EPYC, AMD EPYC 9755, Intel Xeon).", "r²SCAN+rVV10 single point in our DFT code, with a search for lower electronic states, 50 runs (127 to 158 atoms): 79 to 359 s each on 16 vCPUs (AMD EPYC, AMD EPYC 9755, Intel Xeon).", "search for low forms with the learned potential PET-MAD and D3(BJ), 12 runs (127 to 158 atoms): 911 to 5,855 s each on 16 vCPUs (AMD EPYC, Intel Xeon).", "search for low forms with the learned potential PET-MAD and D3(BJ), 2 runs (132 atoms): 2,909 to 4,368 s each on 32 vCPUs (AMD EPYC, Intel Xeon).", "rev-vdW-DF2 single point in our DFT code, with a search for lower electronic states, 5 runs (127 to 158 atoms): 65 to 159 s each on 16 vCPUs (AMD EPYC, AMD EPYC 9755).", "RPBE single point in our DFT code, with a search for lower electronic states, 5 runs (127 to 158 atoms): 52 to 117 s each on 16 vCPUs (AMD EPYC, AMD EPYC 9755).", "HSE06-D3(BJ) single point in our DFT code, with a search for lower electronic states, 5 runs (127 to 158 atoms): 18 to 22 s each on one H100.", "ωB97M-V single point in our DFT code, with a search for lower electronic states, 5 runs (127 to 158 atoms): 46 to 66 s each on one H100.", "search for a molecule's low forms with the learned potential OrbMol-v2, 3 runs (5 to 31 atoms): 13 to 105 s each on 8 vCPUs (AMD EPYC, Intel Xeon).", "r²SCAN+rVV10 relaxation of a molecule in our DFT code, with the learned potential OrbMol-v2 choosing the steps, 4 runs (5 to 31 atoms): 16 to 307 s each on 16 vCPUs (AMD EPYC, Intel Xeon).", "r²SCAN+rVV10 single point of a molecule in our DFT code, with a search for lower electronic states, 2 runs (5 to 13 atoms): 41 to 44 s each on 8 vCPUs (AMD EPYC).", "rev-vdW-DF2 single point of a molecule in our DFT code, with a search for lower electronic states, 2 runs (5 to 13 atoms): 20 to 26 s each on 8 vCPUs (AMD EPYC).", "RPBE single point of a molecule in our DFT code, with a search for lower electronic states, 2 runs (5 to 13 atoms): 12 to 13 s each on 8 vCPUs (AMD EPYC).", "HSE06-D3(BJ) single point of a molecule in our DFT code, with a search for lower electronic states (13 atoms): 38 s on 8 vCPUs (AMD EPYC).", "a run of our DFT code that needed more memory (13 atoms): 41 s on 8 vCPUs (AMD EPYC).", "ωB97M-V single point of a molecule in our DFT code, with a search for lower electronic states, 2 runs (5 to 13 atoms): 14 to 18 s each on one H200.", "r²SCAN+rVV10 single point of a molecule in our DFT code, with a search for lower electronic states, 2 runs (31 atoms): 120 to 137 s each on 16 vCPUs (AMD EPYC, Intel Xeon).", "rev-vdW-DF2 single point of a molecule in our DFT code, with a search for lower electronic states (31 atoms): 70 s on 16 vCPUs (Intel Xeon).", "RPBE single point of a molecule in our DFT code, with a search for lower electronic states (31 atoms): 26 s on 16 vCPUs (AMD EPYC).", "HSE06-D3(BJ) single point of a molecule in our DFT code, with a search for lower electronic states (31 atoms): 294 s on 16 vCPUs (Intel Xeon).", "ωB97M-V single point of a molecule in our DFT code, with a search for lower electronic states (31 atoms): 449 s on 16 vCPUs (Intel Xeon).", "HSE06-D3(BJ) single point of a molecule in our DFT code, with a search for lower electronic states (5 atoms): 12 s on one H200."]}